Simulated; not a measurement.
{"formula": "Sr2CrSbO6", "space_group": "C2/m", "property": "refractive index and optical absorption", "method": {"name": "r²SCAN+U by independent particles, moved to HSE06's gap, without excitons, local fields, phonons or spin–orbit coupling", "program": "dft", "known_error": "We have no test on magnets, and in our tests on 54 other crystals with direct gaps over 1.2 eV, it missed the refractive index measured below the gap by 3% on average."}, "notes": ["In a magnet one shift for all transitions is crude, and those within an ion's own shell, which colour many such crystals, are missing. If p, d or f levels of Sb form a band edge, spin–orbit coupling mixes them, which can brighten a weak or forbidden transition, though not one that parity forbids, and can shrink the spread between polarisations.", "The onsets share the error of HSE06's gap. In our tests on 44 magnetic insulators of 3d metals, HSE06 missed the measured gap, mostly an edge of absorption, by 0.7 eV on average, and was usually too wide.", "The remaining notes are on the crystal's structure and ground state.", "In our tests on oxides, the gap in r²SCAN with a U missed measured ones by 0.5 eV on average, and was about as often too wide as too narrow.", "r²SCAN+U can choose the wrong magnetic order, or give one to a crystal that really has none."], "structure": {"cell": {"a": 9.649, "b": 5.565, "c": 5.608, "beta": 125.55}, "sites": [["Sr", "4i", 0.2503, 0, 0.7478], ["Cr", "2a", 0, 0, 0], ["Sb", "2d", 0, 0.5, 0.5], ["O", "4i", 0.2514, 0, 0.1993], ["O", "8j", 0.0274, 0.251, 0.2792]], "relaxed_in": "r²SCAN+U (U = 1 eV on Cr)", "starting_structure": "a calculated one from the Materials Project"}, "values": {"refractive_index_at_long_wavelengths": 1.97, "electronic_permittivity": 3.86, "refractive_index_at_589_nm": 2.0, "refractive_index_at_589_nm_by_polarisation": {"at 8° from b": 2.0, "nearly perpendicular to the bc plane": 2.0, "at 8° from c": 2.01}, "birefringence_at_long_wavelengths": 0.014, "birefringence_at_589_nm": 0.015, "abbe_number": 36, "onset_of_direct_absorption_at_1_per_μm_eV": 3.99, "onset_above_band_gap_eV": 0.59, "onset_of_direct_absorption_at_10_per_μm_eV": 5.46, "direct_absorption_at_589_nm_per_μm": 0, "efficiency_of_an_ideal_solar_cell_0.5_μm_thick_by_direct_absorption_percent": 0.4}, "ground_state": {"method": "r²SCAN+U", "program": "dft", "energy_above_hull_meV_per_atom": 0, "magnetic_order": "antiferromagnetic"}, "notes_on_the_results": {"notes": ["Every transition is moved up by 1.32 eV, which makes the least direct gap 3.41 eV, as in HSE06. That is also its band gap, to within 0.02 eV.", "The transition across r²SCAN+U's least direct gap is forbidden or nearly so: its Kane energy 2|p|²/m is under 0.01 eV. The first transition at that point whose mean Kane energy is 1 eV or more lies 2.12 eV higher.", "Direct absorption that is under 1 per μm, but can still matter in a thick piece, begins at the least direct gap of 3.41 eV.", "Some polarisation reaches 1 per μm at 3.85 eV, and at 4.67 eV all of them do, a spread of 0.82 eV.", "Up to 10 eV, the mean ε₂, smoothed, has peaks of 3.3 at 6.0 eV and 4.4 at 7.5 eV."]}, "run_times": {"this_property": ["HSE06 single point with band energies (20 atoms, 36 k-points, bands at 4 k-points, spin-polarised): 3.5 min on 16 vCPUs (AMD EPYC).", "r²SCAN+U single point with independent-particle optics, 2 runs (20 atoms, 192 k-points, spin-polarised): 61 s (1 k-point for the optics, 58 empty bands) and 19 min (86 empty bands) on 16 vCPUs (AMD EPYC).", "Together these used 6.4 vCPU-hours."]}}